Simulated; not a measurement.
{"title": "A matched pair for the selective deposition of TaN: Ta(NtBu)(NMe₂)₃, with BuSH as the inhibitor, on Mo(110) and on SiO₂", "precursor": "Ta(NtBu)(NMe₂)₃ [(tert-butylimido)tris(dimethylamido)tantalum]", "inhibitor": "BuSH [butanethiol]", "series": ["Selective deposition: Ta(NtBu)(NMe₂)₃ [(tert-butylimido)tris(dimethylamido)tantalum], after BuSH [butanethiol], on two surfaces. The first is each member in turn, and the second is amorphous SiO₂ with 4.1 OH per nm²", "Selective deposition: each precursor, after BuSH [butanethiol], on two surfaces. The first is bare Mo(110), and the second is amorphous SiO₂ with 4.1 OH per nm²"], "method": "Plane-wave PAW DFT, on periodic slabs. Learned potentials quenched any glass and proposed the poses and paths, and r²SCAN+rVV10 refined the lowest, so it gives the structures, bond lengths and charges. The other functionals' energies are single points on those structures, with hybrids only where the slab has a gap. A lower pose or path may exist, and only a few sorts of first reaction were searched. On a layer those were up to three sorts at what is left of the surface, and one attack on the inhibitor.", "known_errors": "Such calculations failed our test of whether they predict a measured selectivity. A kinetic rule, which we fixed beforehand, turned their energies into a call of growth on one surface, on the other, or with no selectivity. It was right for 22 of 50 published cases (44%), where always saying “no selectivity” is right for 25. Of the 25 selective cases it got 6 and had 3 backwards, and it called 9 of the other 25 selective. Where all the functionals agreed it was right for 19 of 38. On 24 further cases it got 11, as does that same guess. This tests the slabs, the energies and that rule together, and says nothing of any one energy's accuracy. The simpler comparisons of rates that are given here weren't tested themselves, and neither they nor the methods' agreement should be read as a forecast of whether or where a film grows. Each surface is one small, ideal patch, which is taken to stay as it is. A rate is that of the most reactive site that was found, however scarce, so a face with few such sites can seem as reactive as one with many. Steps, grain boundaries, dirt, later reactions, the precursor's decomposition in the gas and the growth of nuclei are left out, so a ratio of first steps' rates isn't a film's selectivity. This method's transition states missed our check against measurements: r²SCAN+rVV10 put 18 of 19, mostly of small molecules on silicon and metals, lower against the gas than experiments do, and was off by 0.38 eV on average (76% of their mean size, or 3.7 decades in a rate at 250 °C), and rev-vdW-DF2 by 0.30 eV (59%). A second check judged r²SCAN+rVV10's mean errors by pass marks that we fixed beforehand. Its measurements are mostly of small molecules, and its desorptions mostly of weakly bound ones, near 200 K. The 55 free-energy barriers to desorption from metals were 22% off, mostly too high, which passes, but is no better than guessing one value for all (rev-vdW-DF2 was 30% off, mostly too low, and misses). Without Au and Ag r²SCAN+rVV10's error is 32%, which would miss. The 31 on bare oxides and graphite were 18% off, which passes (rev-vdW-DF2 was 29% off, and misses). The 20 prefactors of desorption were 1.5 decades off, mostly too high, which only just passes, but is no better than guessing one value for all. The 16 free-energy barriers to a first reaction on metals were 26% off, mostly too low, which misses (rev-vdW-DF2 was 26% off, mostly too low, and misses). The 14 free-energy barriers to a layer's decomposition on metals were 51% off, mostly too high, which misses, and is no better than guessing one value for all (rev-vdW-DF2 was 50% off, and misses). The worst was four times too high, in a perfect layer that left its fragments no free site, and 3 more layers gave no value. The 10 chances that a precursor reacts at a collision were 4.2 decades off, too high in 8, which misses, and is no better than guessing one value for all (rev-vdW-DF2 was 4.0 decades off, too high in 8, and misses). About half of those references are our estimates from the dose that saturates a face, whereas the calculation is for its best site. The 12 chances that H₂ or CH₄ reacts at a collision with a metal were 1.6 decades off, too high in 12, which passes (rev-vdW-DF2 was 1.0 decades off, too high in 10, and passes). The 43 full layers' densities were 27% off, which misses. On metals the outcome was right for 42 of 43 molecules that react on heating, and 18 of 27 that leave whole, which misses. Another 5 of its slowest cases hadn't ended. No rate was checked for a precursor of Mo, Ru or Hf, on a native oxide, or for any precursor on a layer. The SiO₂ slab isn't in its lowest form. The values here count from the slab as it was prepared, unless they say otherwise.", "definitions": "Energies are electronic ones, in eV, with no zero-point term. A binding energy, a top and a reaction energy count from the surface and the molecule apart, and are negative where they lie lower. A reaction's top is its highest saddle, or what stands in for one, and its products may lie higher still. Its barrier is that top above the whole molecule's bound state, as it's given. No barrier was searched between that state and the gas or a path's start, so the desorption barrier is taken as the binding's size. A reaction's values are those of the site where its path was followed, and its product may lie lower at another. A table of the fastest reaction's rates takes each method's own fastest at each temperature. But on a layer each reaction's way in from the gas was followed too, and gives the top where it's the harder step. A layer's loss counts from the intact layer, with any co-reactant apart. It's that of one of the better-held molecules, so a weaker one may go sooner, and the last ones later. A method that has no value for it is given r²SCAN+rVV10's in the fates. Those and the uptakes are a freshly dosed layer's, before any co-reactant. A star marks what is bound to the surface, and ·H a molecule or ligand that has taken up a hydrogen.", "rates": {"about": "Rates are by transition-state theory, from each named method's energies on r²SCAN+rVV10's structures, with a value for each temperature. The spread is the range of the methods' logarithms. rev-vdW-DF2 and optB88-vdW are close kin, so their agreement shows little. Gases are ideal, with their translation, rigid rotation, symmetry number and spin. Calculated vibrations are r²SCAN+rVV10's harmonic ones, of the whole molecule and of the surface's light atoms that it engages. A small imaginary one counts as real, and any under 50 cm⁻¹ is raised to that. Estimated vibrations come from a rule of ours, which turns a gas's rigid motions into soft vibrations and is fitted to calculated ones, so their prefactors are only typical ones. On 919 calculated states, most of them outside that fit, it misses the free energy's thermal part by 12% on average (about 13-fold in a rate at 280 °C), and by far more with bulky ligands, so it's shifted to match a like calculated state where there is one. For a bulky precursor that is bonded or reacting on an insulator's layer, that shift instead comes from fits of ours to how tightly its structure is held, made on about 4,000 calculated states. With each face left out in turn, they miss those states' thermal part by 5% on average (about threefold in a rate at 250 °C). They're less sure in the most crowded states, and at a top that is no saddle. On a conductor's layer the same fits are used, and are less sure, since they were made on insulators. They're corrected there by half of their mean miss on the clean face, for that precursor or else for others. Every site is taken to cover 0.2 nm², to match the calculated one, to ignore its neighbours and to trap each molecule that strikes it while it's empty. Desorption follows from that by detailed balance. “At once” marks a constant over kT/h, about 10¹³ s⁻¹, where this theory fails and no spread is given. A reaction's rate is how fast an unreacted site is converted for good, if that were its only reaction. A product can fall back until its by-product leaves, or until a further step uses it up, which is assumed to take a second. Only the time that a site spends unreacted is counted, so a rate can exceed that step's. A reaction with no barrier, whose product lies below the bound molecule, is taken straight from the gas, with no wait as that molecule, so its rate is an upper limit. A layer's group that leaves as a molecule counts as lost only once it's in the gas. An H atom that splits off an arriving molecule on a metal is assumed not to return. The rate includes the wait for a molecule, so it can't exceed the collisions, and methods that all reach that limit may still differ on the barrier. Tunnelling, other conformers and a weakly bound molecule's free gliding are left out, so the spread isn't the whole error. These are single steps on an ideal face, and not rates of growth.", "celsius": [150, 250, 350], "pressures_Pa": {"precursor": 10, "inhibitor": 100}}, "surfaces": {"Mo(110)": {"is": "bare Mo(110)", "work_function_eV": {"r²SCAN+rVV10": 4.74}}, "SiO₂": {"is": "amorphous SiO₂ with 4.1 OH per nm²", "note": "This is one patch of 1.5 nm² of one glass, whose sites differ from each other and from other patches'. It has strained small rings, and hollows about 5 Å deep.", "slab's_band_edges_from_the_vacuum_eV": {"r²SCAN+rVV10": {"highest_filled": -8.15, "lowest_empty": -1.93}, "HSE06-D3(BJ)": {"highest_filled": -9.09, "lowest_empty": -1.75}}}}, "precursor_on_the_clean_surfaces": {"Mo(110)": {"cell": "1.12 nm², 64 atoms before the gas, 3×3 k-points and 510 eV", "whole_molecule": {"held_by": "4 bonds between its Ta and the face's Mo and 3 bonds between its N and the face's Mo", "shortest_distances_Å": {"its Ta to the face's Mo": 2.68, "its N to the face's Mo": 2.04}, "its_most_stretched_bond": "Ta–N, by 15%", "bader_charge_of_the_bound_molecule_e": -0.97, "binding_energy_eV": {"r²SCAN+rVV10": -4.12, "rev-vdW-DF2": -3.64, "optB88-vdW": -3.7, "spread": "0.48 eV (12%)"}, "vibrations": "calculated", "desorption": {"log10_prefactor_per_second_at_250_C": 23.4, "log10_rate_constant_per_second": {"r²SCAN+rVV10": [-25.9, -16.4, -10.0], "rev-vdW-DF2": [-20.1, -11.8, -6.1], "optB88-vdW": [-20.9, -12.4, -6.6], "spread": [5.8, 4.6, 3.9]}}}, "fastest_reaction_by_r²SCAN+rVV10_at_250_C": {"equation": "Ta(NtBu)(NMe₂)₃ → C₁₀H₂₆N₄Ta* + H*, by C–H scission", "doubts": ["Some of these results are doubtful; see the notes after them."], "sort": "scission of one of its C–H bonds", "lengths_at_its_top_Å": {"C–H, parting": 1.39}, "bader_charge_of_the_gas's_atoms_at_its_end_e": -1.78, "reaction_energy_eV": {"r²SCAN+rVV10": -4.94, "rev-vdW-DF2": -4.32, "optB88-vdW": -4.21, "spread": "0.73 eV (15%)"}, "vibrations": "calculated and estimated", "log10_prefactor_per_second_at_250_C": 13.3, "notes_on_the_results": {"doubts": ["On its path the molecule comes near its periodic image, so the values include that contact.", "Its reaction energy is that of a lower form of the product, to which no way was calculated."]}}, "other_reactions": [{"equation": "Ta(NtBu)(NMe₂)₃ → Ta(NtBu)(NMe₂)₂* + NMe₂*", "r²SCAN+rVV10": {"reaction_energy_eV": -4.5}}, {"equation": "Ta(NtBu)(NMe₂)₃ → Ta(NMe₂)₃* + NtBu*", "doubts": ["Some of these results are doubtful; see the notes after them."], "r²SCAN+rVV10": {"reaction_energy_eV": -4.83}, "notes_on_the_results": {"doubts": ["On its path the molecule comes near its periodic image, so the values include that contact.", "Its reaction energy is that of a lower form of the product, to which no way was calculated."]}}]}, "SiO₂": {"cell": "1.45 nm², 101 atoms before the gas, 1×1 k-points and 540 eV", "whole_molecule": {"held_by": "1 hydrogen bond between its N and the face's H", "shortest_distances_Å": {"its N to the face's H": 1.63}, "its_most_stretched_bond": "Ta–N, by 3%", "bader_charge_of_the_bound_molecule_e": 0.14, "binding_energy_eV": {"r²SCAN+rVV10": -1.41, "rev-vdW-DF2": -1.31, "optB88-vdW": -1.71, "HSE06-D3(BJ)": -1.52, "ωB97M-V": -1.38, "spread": "0.40 eV (28%)"}, "vibrations": "calculated", "desorption": {"log10_prefactor_per_second_at_250_C": 20.2, "log10_rate_constant_per_second": {"r²SCAN+rVV10": [4.3, 7.4, 9.4], "rev-vdW-DF2": [5.4, 8.3, 10.2], "optB88-vdW": [0.7, 4.4, 6.9], "HSE06-D3(BJ)": [2.9, 6.3, 8.5], "ωB97M-V": [4.6, 7.6, 9.6], "spread": [4.7, 3.9, 3.3]}}}, "fastest_reaction_by_r²SCAN+rVV10_at_250_C": {"equation": "O–H* + Ta(NtBu)(NMe₂)₃ → O–Ta(NtBu)(NMe₂)₂* + HNMe₂", "doubts": ["Some of these results are doubtful; see the notes after them."], "sort": "exchange of its NMe₂ with the face's O–H", "lengths_at_its_top_Å": {"O–H, parting": 1.55, "H–N, forming": 1.07, "Ta–O, forming": 3.28}, "reaction_energy_with_the_by_product_in_the_gas_eV": {"r²SCAN+rVV10": -1.34, "rev-vdW-DF2": -1.25, "optB88-vdW": -1.52, "HSE06-D3(BJ)": -1.52, "ωB97M-V": -1.43, "spread": "0.27 eV (20%)"}, "the_same_with_the_product_settled_to_a_lower_form_which_the_rates_do_not_use_eV": {"r²SCAN+rVV10": -1.51, "rev-vdW-DF2": -1.41, "optB88-vdW": -1.68, "HSE06-D3(BJ)": -1.66, "ωB97M-V": -1.52, "spread": "0.27 eV (18%)"}, "desorption_barrier_of_the_by_product_eV": {"r²SCAN+rVV10": 0.79, "rev-vdW-DF2": 0.67, "optB88-vdW": 0.79, "HSE06-D3(BJ)": 0.67, "ωB97M-V": 0.8, "spread": "0.13 eV (16%)"}, "vibrations": "calculated", "log10_prefactor_per_second_at_250_C": 12.2, "notes_on_the_results": {"doubts": ["Another proposed path, which might be lower, came to nothing in DFT.", "Its saddle is very loose, or another motion's."]}}, "other_reactions": [{"equation": "O–H* + Ta(NtBu)(NMe₂)₃ → O–Ta(NHtBu)(NMe₂)₃*", "r²SCAN+rVV10": {"reaction_energy_eV": -2.49}, "notes_on_the_results": {"doubts": ["No barrier was found."]}}]}}, "inhibitor_on_the_clean_surfaces": {"Mo(110)": {"cell": "1.12 nm², 64 atoms before the gas, 3×3 k-points and 510 eV", "whole_molecule": {"held_by": "2 bonds between its S and the face's Mo", "shortest_distances_Å": {"its S to the face's Mo": 2.42}, "bader_charge_of_the_bound_molecule_e": -0.24, "binding_energy_eV": {"r²SCAN+rVV10": -2.05, "rev-vdW-DF2": -1.85, "optB88-vdW": -1.84, "spread": "0.21 eV (10%)"}, "vibrations": "calculated", "desorption": {"log10_prefactor_per_second_at_250_C": 18.1, "log10_rate_constant_per_second": {"r²SCAN+rVV10": [-5.5, -0.9, 2.1], "rev-vdW-DF2": [-3.1, 1.0, 3.7], "optB88-vdW": [-2.9, 1.1, 3.8], "spread": [2.6, 2.0, 1.7]}}}, "fastest_reaction_by_r²SCAN+rVV10_at_250_C": {"equation": "BuSH → SBu* + H*, by S–H scission", "sort": "scission of its S–H bond", "lengths_at_its_top_Å": {"S–H, parting": 1.41}, "bader_charge_of_the_gas's_atoms_at_its_end_e": -1.1, "vibrations": "calculated", "log10_prefactor_per_second_at_250_C": 12.3}, "other_reactions": [{"equation": "BuSH → C₄H₉S* + H*"}, {"equation": "BuSH → C₄H₉S* + H*, by C–H scission"}]}, "SiO₂": {"cell": "1.45 nm², 101 atoms before the gas, 1×1 k-points and 540 eV", "whole_molecule": {"held_by": "2 hydrogen bonds between its S and the face's H", "shortest_distances_Å": {"its S to the face's H": 2.17}, "bader_charge_of_the_bound_molecule_e": 0.09, "binding_energy_eV": {"r²SCAN+rVV10": -0.94, "rev-vdW-DF2": -0.9, "optB88-vdW": -1.14, "HSE06-D3(BJ)": -1.03, "ωB97M-V": -0.94, "spread": "0.24 eV (26%)"}, "vibrations": "calculated", "desorption": {"log10_prefactor_per_second_at_250_C": 17.4, "log10_rate_constant_per_second": {"r²SCAN+rVV10": [7.6, 9.5, 10.8], "rev-vdW-DF2": [8.1, 9.9, 11.1], "optB88-vdW": [5.2, 7.5, 9.1], "HSE06-D3(BJ)": [6.5, 8.6, 10.0], "ωB97M-V": [7.6, 9.5, 10.8], "spread": [2.9, 2.4, 2.0]}}}, "fastest_reaction_by_r²SCAN+rVV10_at_250_C": {"equation": "OH* + BuSH → SBu* + H₂O", "sort": "condensation of its S–H with the face's O–H group", "lengths_at_its_top_Å": {"S–H, parting": 1.68, "Si–O, parting": 1.74, "H–O, forming": 1.16, "Si–S, forming": 2.47}, "desorption_barrier_of_the_by_product_eV": {"r²SCAN+rVV10": 0.2, "rev-vdW-DF2": 0.06, "optB88-vdW": 0.13, "HSE06-D3(BJ)": 0.06, "ωB97M-V": 0.17, "spread": "0.14 eV (70%)"}, "vibrations": "calculated", "log10_prefactor_per_second_at_250_C": 11.9}, "other_reactions": [{"equation": "BuSH → SBu* + H*, by S–H scission, opening one of the face's Si–O bonds", "notes_on_the_results": {"doubts": ["At 250 °C its product mostly falls back.", "A path with a saddle 0.12 eV lower was passed over, for its poorer product or its other stages."]}}]}}, "inhibitor_layers": {"Mo(110)": {"form": "a layer of C₄H₉S from BuSH, held by S–Mo bonds (BuSH → C₄H₉S* + ½ H₂)", "molecules_in_the_cell": 9, "molecules_per_nm2": 5.9, "height_Å": 7.8, "bonds_to_the_face": {"S–Mo": {"for_each_molecule": 3.0, "mean_Å": 2.52}}, "share_of_the_face_hidden_from_above": 1.0, "widest_opening_from_above_Å": 0.0, "widest_opening_with_one_missing_Å": 0.5, "energy_of_adding_the_first_eV": {"r²SCAN+rVV10": -3.02, "rev-vdW-DF2": -2.81, "optB88-vdW": -2.8, "spread": "0.22 eV (7%)"}, "loss_by_heat": {"equation": "C₄H₉S* → C₄H₉* + S*", "doubts": ["Some of these results are doubtful; see the notes after them."], "reaction_energy_eV": {"r²SCAN+rVV10": -0.21, "rev-vdW-DF2": -0.24, "optB88-vdW": -0.14, "spread": "0.10 eV (48%)"}, "vibrations": "calculated and estimated", "notes_on_the_results": {"doubts": ["By r²SCAN+rVV10 at 250 °C its product mostly falls back, so its rate of crossing is an upper limit on its decomposing by this path.", "In C₄H₉S* → C₄H₉* + S* nothing was followed to the gas. Its products were reached by no joined path, and may still lie far above their lowest places. So the molecule may decompose nearly as fast as it crosses that top.", "Its reaction energy is that of a lower form of the product, to which no way was calculated.", "The layer is crowded, in that its weakest molecule gains 0.7 eV less than a lone one in r²SCAN+rVV10. Any one molecule's loss can relieve that, so a fast loss may only thin the layer."]}}}, "SiO₂": {"form": "a layer of C₄H₉S from BuSH, held by S–Si bonds, in place of some of the face's OH (BuSH + OH* → C₄H₉S* + H₂O)", "molecules_in_the_cell": 5, "molecules_per_nm2": 3.4, "height_Å": 3.5, "bonds_to_the_face": {"S–Si": {"for_each_molecule": 1.0, "mean_Å": 2.11}}, "share_of_the_face_hidden_from_above": 0.94, "widest_opening_from_above_Å": 1.6, "widest_opening_with_one_missing_Å": 2.4, "face's_protons_left_in_the_cell": {"O–H": 1}, "energy_of_adding_the_first_eV": {"r²SCAN+rVV10": 0.24, "rev-vdW-DF2": 0.19, "optB88-vdW": 0.06, "HSE06-D3(BJ)": 0.06, "ωB97M-V": 0.2, "spread": "0.18 eV (75%)"}, "notes_on_the_results": {"doubts": ["By r²SCAN+rVV10 this form wouldn't be taken up in 100 s at 100 Pa and then stay for a second, between 100 and 300 °C, so the layer may not form.", "At 200 °C, with the inhibitor at 100 Pa and what it gives off at 0.1 Pa, this layer's free energy is about 1.7 eV a cell above that of the clean face, by r²SCAN+rVV10 and a lone molecule's thermal terms. So it would fill only with more of the inhibitor, or less of that gas."]}}}, "precursor_on_a_full_layer": {"Mo(110)": {"note": "These take the layer as given, though r²SCAN+rVV10 doesn't show it to stay at 150 or 250 or 350 °C.", "cell": "1.54 nm², with 214 atoms in the slab and its layer, 2×2 k-points and a cutoff of 510 eV", "not_searched": ["The clean face's reaction Ta(NtBu)(NMe₂)₃ → Ta(NMe₂)₃* + NtBu* wasn't searched here."], "whole_molecule": {"held_by": "no bond or hydrogen bond, going by distances", "shortest_distances_Å": {"its H to an inhibitor's H": 2.16}, "height_of_its_Ta_above_the_undisturbed_layer's_highest_heavy_atom_Å": 4.3, "bader_charge_of_the_bound_molecule_e": 0.01, "binding_energy_eV": {"r²SCAN+rVV10": -0.66, "rev-vdW-DF2": -0.55, "optB88-vdW": -0.85, "spread": "0.30 eV (45%)"}, "vibrations": "estimated", "desorption": {"log10_rate_constant_per_second": {"r²SCAN+rVV10": ["at once", "at once", "at once"], "rev-vdW-DF2": ["at once", "at once", "at once"], "optB88-vdW": [11.0, 12.7, "at once"]}}}}, "SiO₂": "It wasn't calculated, since this layer isn't shown to stay at any of these temperatures, by any of the methods."}, "precursor_on_a_layer_with_one_molecule_missing": {"Mo(110)": {"note": "These take the layer as given, though r²SCAN+rVV10 doesn't show it to stay at 150 or 250 or 350 °C.", "cell": "1.54 nm², with 200 atoms in the slab and its layer, 2×2 k-points and a cutoff of 510 eV", "not_searched": ["The clean face's reaction Ta(NtBu)(NMe₂)₃ → Ta(NMe₂)₃* + NtBu* wasn't searched here."], "whole_molecule": {"held_by": "no bond or hydrogen bond, going by distances", "shortest_distances_Å": {"its Ta to an inhibitor's H": 3.43}, "height_of_its_Ta_above_the_undisturbed_layer's_highest_heavy_atom_Å": 3.6, "bader_charge_of_the_bound_molecule_e": 0.01, "binding_energy_eV": {"r²SCAN+rVV10": -0.67, "rev-vdW-DF2": -0.63, "optB88-vdW": -0.98, "spread": "0.35 eV (52%)"}, "vibrations": "estimated", "desorption": {"log10_rate_constant_per_second": {"r²SCAN+rVV10": ["at once", "at once", "at once"], "rev-vdW-DF2": ["at once", "at once", "at once"], "optB88-vdW": [9.5, 11.5, 12.8]}}}}, "SiO₂": "It wasn't calculated, since this layer isn't shown to stay at any of these temperatures, by any of the methods."}, "comparison": {"about": "These are calculated steps on ideal slabs, and no forecast of whether or where a film grows, even where the methods agree. A rule that we built on such steps called 22 of 50 published cases of selective deposition rightly (44%), where always saying “no selectivity” gets 25. What follows comes from the same states as the rates above. The precursor's uptake is how often an empty site gains it for at least a second. Where the bound molecule stays that long, every collision is assumed to count, less any that a calculated saddle before that state turns back. Otherwise it's the collisions times the chance of its likeliest reaction that leaves its central atom there. It has a range where a product can fall back or carry that atom off, or where the whole molecule, if it ignored its neighbours, would fill most sites but leaves within a second, as the further step that uses that state up takes a second or no time. Where r²SCAN+rVV10 has a by-product leave within that second, its calculated exit is the further step, and gives no range. By our own criterion the inhibitor stays where a lone molecule takes the layer's form within 100 s at 100 Pa, and then can't return to the gas within a second. A form that loses an H to a metal, or an acidic one to a bare metallic nitride's N or a metal's adsorbed O (whose hop to the metal is assumed), stays instead unless it's over 0.2 eV uphill in free energy, with that H adsorbed or gone as H₂ at 0.1 Pa, and always where we lack the H's energy. The layer is then taken to be complete, unless heat removes one of its molecules, or takes one over the top of a scission on a metal (other than a β hydrogen's), within a second, which may only thin it, and the precursor then has no rate. Nor has it where a form that wouldn't last crosses such a top, or loses one of two fragments other than H, sooner than it returns to the gas. Otherwise, where no form stays the surface is taken to be clean, though a few molecules may still break there, and where only another form does, whose layer wasn't calculated, the precursor has no rate. A layer is full by our own cut-off on what a further molecule gains, and a missing molecule's site is as it was before the inhibitor came. Further bonds, cross-links and reactions of a molecule's leftover ligands are left out, and only a few sorts of loss were searched. A form that has given off a by-product is assumed not to return, though on a hydroxylated oxide it might, by taking a neighbouring OH's proton.", "the_inhibitor's_fate": {"Mo(110)": {"r²SCAN+rVV10": ["thins or decomposes", "thins or decomposes", "thins or decomposes"], "rev-vdW-DF2": ["thins or decomposes", "thins or decomposes", "thins or decomposes"], "optB88-vdW": ["thins or decomposes", "thins or decomposes", "thins or decomposes"]}, "SiO₂": {"r²SCAN+rVV10": ["reacts too slowly to stay", "reacts too slowly to stay", "reacts too slowly to stay"], "rev-vdW-DF2": ["reacts too slowly to stay", "reacts too slowly to stay", "reacts too slowly to stay"], "optB88-vdW": ["reacts too slowly to stay", "reacts too slowly to stay", "reacts too slowly to stay"], "HSE06-D3(BJ)": ["reacts too slowly to stay", "reacts too slowly to stay", "reacts too slowly to stay"], "ωB97M-V": ["reacts too slowly to stay", "reacts too slowly to stay", "reacts too slowly to stay"]}}, "log10_of_the_precursor's_uptake_on_Mo(110)_over_that_on_SiO₂": {"without the inhibitor": {"r²SCAN+rVV10": [0.0, 0.0, 0.1], "rev-vdW-DF2": [0.0, 0.0, 0.1], "optB88-vdW": [0.0, 0.0, 0.0], "spread": [0.0, 0.0, 0.1]}}, "at_250_C": {"without the inhibitor": "By r²SCAN+rVV10, on Mo(110) the precursor binds by 4.1 eV and stays, and is assumed to be taken up at every collision, which is an upper limit, as any barrier on its way in is left out. On SiO₂ the precursor is taken up by reacting (O–H* + Ta(NtBu)(NMe₂)₃ → O–Ta(NtBu)(NMe₂)₂* + HNMe₂), at about 10^4 s⁻¹. Its calculated uptake is within tenfold on the two by all 3 methods. It's over 1 s⁻¹ on both by all 3 methods."}}, "run_times": {"about": "Measured hours of all the calculations that this pair draws on, most of which other records share. A card is a GPU.", "programs": ["dft", "dft", "PET-MAD-S 1.6.0", "dft-python", "simple-dftd3 1.7"], "r²SCAN+rVV10": {"core_hours": 1772.52}, "rev-vdW-DF2": {"core_hours": 225.23}, "optB88-vdW": {"core_hours": 248.98}, "HSE06-D3(BJ)": {"core_hours": 27.14, "card_hours": 0.09}, "ωB97M-V": {"core_hours": 77.89, "card_hours": 0.15}, "searches, and other runs": {"core_hours": 766.54, "card_hours": 0.25}}}